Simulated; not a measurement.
{"formula": "PaCl3", "space_group": "Cmcm", "property": "one free layer's structure and bands, and the energy to peel it off the crystal", "method": {"name": "r²SCAN+rVV10, with HSE06 for the gap that is marked so", "program": "dft", "known_error": "Layers with moments or a Hubbard U are all but untested against measurement, and in our tests of r²SCAN+rVV10 on others its exfoliation energies lay within the wide scatter of measurements for three crystals and 35% under the one measurement for a fourth, the gaps of 11 monolayers were on average a fifth narrower than tunnelling spectra give on a substrate (which itself narrows them), and the ionisation energies of three dichalcogenides were within 0.15 eV of the usual values on a substrate, so that with the narrow gaps their affinities came out 0.4 to 0.6 eV too large, while wide-gap BN's ionisation energy was 1.5 eV too small. Those tests were all without HSE06."}, "notes": ["X lies along the layer's a, and Y along its b.", "The f electrons may fill other orbitals in each run in HSE06 or with spin–orbit coupling, which isn't checked, so those gaps are less sure.", "The layer's other figures leave out spin–orbit coupling.", "The free layer keeps the order of spins that it has within the crystal, and no other was tried.", "The shortest contact between the crystal's layers is Cl–Cl.", "The layer was relaxed with about 14 Å of vacuum between its images, keeping its symmetry, and wasn't tested for distortions or unstable vibrations. Its cell is converged to about 0.3% by its stress, with any steps made between relaxations in fixed cells.", "The space group and the ground state are the bulk crystal's, as are the sizes of the errors in the later notes, though their warnings about the method hold for the layer too.", "The remaining notes are on the crystal's structure and ground state.", "Few compounds of Pa have been made, so a missing competing phase is likelier than usual.", "A partly filled 5f shell has several states in r²SCAN, and a calculation can end in one that is up to 0.1 eV per atom above the lowest, with another gap and another ranking of the magnetic orders.", "r²SCAN puts the filled 5f levels of protactinium too high and the empty ones too low, so the real gap may be much wider than r²SCAN's, as it was by 1.5 to 2 eV in our tests of three dioxides.", "The ground state's two gaps alone don't show whether spin–orbit coupling has inverted the bands.", "r²SCAN+rVV10 can choose the wrong magnetic order, or give one to a crystal that really has none."], "caution": "Some of these results are doubtful; see the notes after them.", "structure": {"free_layer": {"layer_group_in_its_standard_setting": "pmmn", "cell": {"a": 3.69, "b": 8.809, "gamma": 90.0}, "columns": ["element", "x", "y", "height_Å", "moment_within_its_sphere_μB"], "atoms": [["Pa", 0.25, 0.75, -0.197, 1.48], ["Pa", 0.75, 0.25, 0.197, -1.48], ["Cl", 0.75, 0.75, -2.225, 0.0], ["Cl", 0.25, 0.0652, -1.309, -0.01], ["Cl", 0.25, 0.4348, -1.309, -0.01], ["Cl", 0.75, 0.5652, 1.309, 0.01], ["Cl", 0.75, 0.9348, 1.309, 0.01], ["Cl", 0.25, 0.25, 2.225, 0.0]], "relaxed_in": "r²SCAN+rVV10"}, "bulk_crystal": {"cell": {"a": 8.827, "b": 14.171, "c": 3.714}, "sites": [["Pa", "4c", 0, 0.2417, 0.25], ["Cl", "4c", 0, 0.8995, 0.25], ["Cl", "8g", 0.1868, 0.6556, 0.25]], "relaxed_in": "r²SCAN+rVV10", "starting_structure": "a calculated one from the Alexandria database"}}, "values": {"exfoliation_energy_meV_per_Å2": 7.6, "exfoliation_energy_meV_per_atom": 31, "exfoliation_energy_from_a_better_stacking_meV_per_Å2": 16.7, "layer_band_gap_eV": 0.56, "layer_gap_is_direct": null, "layer_least_direct_gap_eV": 0.57, "layer_least_direct_gap_at": "Γ", "layer_band_gap_hse06_eV": 1.61, "layer_band_gap_with_spin_orbit_eV": 0.46, "layer_ionisation_energy_eV": 4.4, "layer_electron_affinity_eV": 3.84, "layer_magnetic_order": "antiferromagnetic", "layer_thickness_between_outermost_nuclei_Å": 4.45, "layer_strain_when_freed_percent": {"least": -0.6, "greatest": -0.2}, "layer_spacing_in_the_crystal_Å": 7.09, "shortest_contact_between_layers_Å": 3.4}, "ground_state": {"method": "r²SCAN+rVV10", "program": "dft", "energy_above_hull_meV_per_atom": 34, "magnetic_order": "antiferromagnetic"}, "notes_on_the_results": {"notes": ["By an estimate from runs of rigid layers, the crystal would gain 9.1 meV/Å² by sliding its layers to another stacking.", "The layer's gap comes out indirect, with its valence top at a point 0.3 of the way from Γ to X and its conduction bottom at Y, but by under 0.1 eV, too little for the method to settle.", "In HSE06, by the DFT code, at the same positions and without spin–orbit coupling, the layer's gap is 1.61 eV. The crystal's gap in HSE06 is 1.38 eV.", "In the DFT code's r²SCAN+rVV10, the layer's gap is 0.46 eV with spin–orbit coupling and 0.56 eV without. The gaps alone don't show whether it has inverted the bands. The run with the coupling was started with the spins along the layer's normal.", "The layer keeps about the crystal's gap, which suggests that its f electrons fill the same orbitals. If they don't, the exfoliation energy may be far off.", "The remaining notes are on the crystal's structure and ground state.", "The crystal lies 34 meV per atom above another structure of this formula, one built by analogy with a form of CeCl₃, in space group P6_3/m.", "The ground state's moments on protactinium are the spins alone, without the orbital moments that spin–orbit coupling brings. The real moments on protactinium, and their order, may be quite different, or they may vanish."]}, "run_times": {"this_property": ["r²SCAN+rVV10 single point, 29 runs (16 atoms, 108 k-points, spin-polarised): 11 to 97 s each on 16 vCPUs, summing to 22 min.", "r²SCAN+rVV10 single point, 2 runs (8 atoms, 36 k-points, spin-polarised, cell with vacuum): 47 to 55 s each on 4 vCPUs (Intel Xeon).", "r²SCAN+rVV10 relaxation in a fixed cell, 4 runs (8 atoms, 36 k-points, spin-polarised, cell with vacuum): from 12 s (4 steps) to 17 s (5 steps) on 16 vCPUs (AMD EPYC), summing to 57 s.", "r²SCAN+rVV10 single point with band energies, 5 runs (8 atoms, spin-polarised, cell with vacuum): from 12 s (20 k-points, bands at 15 k-points) to 46 s (36 k-points, bands at 36 k-points) on 16 vCPUs, summing to 1.7 min.", "HSE06 single point with band energies, 4 runs (spin-polarised): from 6.2 min (8 atoms, 18 k-points, bands at 4 k-points) to 8.0 min (16 atoms, 24 k-points, bands at 5 k-points) on 32 vCPUs (Intel Xeon), summing to 28 min.", "PBEsol+U single point, 4 runs (6 k-points, spin-polarised): from 14 s (16 atoms) to 2.8 min (8 atoms, cell with vacuum) on 4 vCPUs, summing to 4.8 min.", "PBEsol+U search for the lowest filling of the orbitals, 2 runs (6 k-points, spin-polarised, light settings): 16 s (16 atoms) and 19 s (8 atoms, cell with vacuum) on 4 vCPUs (AMD EPYC).", "r²SCAN+rVV10+SOC single point with band energies, 2 runs (8 atoms, 20 k-points, cell with vacuum): 12 s (bands at 15 k-points) and 41 s (with a search for the band edges over many further k-points) on 16 vCPUs (AMD EPYC).", "Together these used 22 vCPU-hours."]}}